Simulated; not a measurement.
{"formula": "NaLiNi2F6", "space_group": "R3", "property": "magnetic ordering temperature, exchange couplings and magnons", "method": {"name": "r²SCAN+U (U = 2.4 eV on Ni) fit to collinear orders' energies, with a classical Monte Carlo", "program": "The DFT code and UppASD 6.0.2", "known_error": "On oxides and fluorides with a U it was mostly too low, and came within a quarter of the measured ordering temperature for 7 of 9 in our first test but only 1 of 11 in a second, where it gave 0.1 to 2 times the measured one, and it was far too high for a ferromagnetic iodide."}, "notes": ["The couplings are from the energies of collinear orders, with the relaxed crystal held. 14 runs were made, in cells of up to 20 atoms. The k-meshes have 48 to 98 points.", "The Curie–Weiss temperature is much rougher than an ordering temperature, and can have the wrong sign where couplings compete.", "A coupling's neighbours are the number of such pairs that an atom of its first site has, on average.", "With the same couplings, quantum spins S would have mean-field and Curie–Weiss temperatures (S + 1)/S times as large as these classical ones.", "With a U the couplings and magnons may still be too strong. Classical spins order too low, which can hide that in the temperature.", "An element's sites are numbered as they come in the structure.", "The remaining notes are on the crystal's structure and ground state.", "In our tests on five chlorides and bromides, the gap in r²SCAN with a U was up to 1.5 eV too narrow. We have tested no fluoride, whose gap may be several eV too narrow.", "r²SCAN+U can choose the wrong magnetic order, or give one to a crystal that really has none."], "structure": {"cell": {"a": 5.233, "c": 13.82}, "sites": [["Na", "3a", 0, 0, 0], ["Li", "3a", 0, 0, 0.487], ["Ni", "3a", 0, 0, 0.2837], ["Ni", "3a", 0, 0, 0.788], ["F", "9b", 0.0078, 0.3658, 0.5407], ["F", "9b", 0.0184, 0.6136, 0.0456]], "relaxed_in": "r²SCAN+U (U = 2.4 eV on Ni)", "starting_structure": "a calculated one from the Alexandria database"}, "values": {"curie_temperature_K": 86, "mean_field_temperature_K": 124, "curie_weiss_temperature_K": -127, "model_keeps_the_order": true, "magnon_bandwidth_meV": 32, "mean_spins_with_what_they_induce_μB": {"Ni1": 2.0, "Ni2": 2.0}, "chief_couplings": [{"pair": "Ni1–Ni2", "distance_Å": 3.76, "neighbours": 3, "spins": "opposed", "J_meV": -3.27}, {"pair": "Ni1–Ni2", "distance_Å": 3.84, "neighbours": 3, "spins": "opposed", "J_meV": -7.56}, {"pair": "Ni2–Ni2", "distance_Å": 5.23, "neighbours": 6, "spins": "parallel", "J_meV": -0.02}, {"pair": "Ni2–Ni2", "distance_Å": 5.51, "neighbours": 6, "spins": "parallel", "J_meV": -0.03}, {"pair": "Ni1–Ni1", "distance_Å": 5.51, "neighbours": 6, "spins": "parallel", "J_meV": -0.07}]}, "ground_state": {"method": "r²SCAN+U", "program": "dft", "energy_above_hull_meV_per_atom": 28, "magnetic_order": "ferrimagnetic"}, "notes_on_the_results": {"notes": ["They are fitted to E = −Σ J e·e over pairs of unit vectors, so a positive J favours parallel spins. There are 7 couplings, out to 6.4 Å, which take in those of longer bonds. Of the couplings, 2 are too small to tell from none, and taken as none. The fit misses the energies by 0.01 meV per spin, where those energies span 32 meV per spin.", "All of one atom's couplings add up to: Ni1 +32.1, Ni2 +32.1 meV. In such a sum each counts as positive where it favours this order. In the model, parallel spins lie 32 meV per spin above this order, with the structure held.", "In the model this order is stable against every small turn, so no spiral, canting or other order lies lower.", "The magnons are from linear spin-wave theory without anisotropy, and long waves travel at 10 km/s.", "The remaining notes are on the crystal's structure and ground state.", "Its opposed Ni moments are equal, as in an antiferromagnet, and it counts as ferrimagnetic only because no symmetry relates their sites."]}, "run_times": {"this_property": ["r²SCAN+U single point, 7 runs (spin-polarised): from 10 s (10 atoms, 98 k-points) to 32 s (20 atoms, 49 k-points) on 4 vCPUs (Intel Xeon), summing to 2.2 min.", "r²SCAN+U single point, 7 runs (20 atoms, 48 k-points, spin-polarised): 10 to 35 s each on 16 vCPUs, summing to 2.1 min.", "UppASD, classical Heisenberg Monte Carlo temperature scan with the model's ground state and spin waves (2 spins and 15 couplings per cell, supercells of some thousands of spins): 17 s on 16 vCPUs (AMD EPYC).", "Together these used 48 vCPU-minutes."]}}